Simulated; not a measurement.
{"formula": "PdSeO3", "space_group": "C2/m", "property": "lattice thermal conductivity", "of": {"temperature_K": 600}, "method": {"name": "the phonons' Boltzmann equation with three-phonon, four-phonon and isotope scattering, and wave-like tunnelling between branches, on forces from r²SCAN+rVV10", "program": "The DFT code, phono3py 4.13 and FourPhonon 1.3, with our own scripts for the force constants", "known_error": "In our test of r²SCAN+rVV10 near 300 K on 14 crystals of layers or chains, and none of molecules, it was typically a factor of 1.4 from the measured value, and mostly too high."}, "notes": ["The crystal is taken as perfectly ordered, and any mixing of its elements on one kind of site, as in a solid solution, would usually lower the conductivity, and greatly if their masses differ widely.", "The conductivity is a mean over directions, for the perfect lattice as it is at 0 K, whether or not that survives to this temperature.", "The force constants were fitted to the forces in 142 randomly displaced supercells, with Born charges found by perturbation theory with r²SCAN.", "The strongest bonds set the cubic forces' share, which says little of a loosely held atom.", "The carriers' medians are weighted by the heat that each mode carries, and that of the free path needn't be the product of the other two. These medians follow whichever modes still carry the heat, so more scattering can raise them.", "Branches are counted from the lowest at each wavevector.", "The phonons' mesh has 882 wavevectors, and a listed mode's share of the heat is that of all its equivalent wavevectors together. The modes nearest Γ also stand for the longer waves that the mesh misses, so their shares, and those of the lowest frequencies, depend on the mesh. The four-phonon rates are sampled at random, so the lifetime and share of a mode that is scattered mostly that way can be far off.", "Tunnelling between branches is in the conductivity, and is left out of the shares of the heat and of the medians.", "The grains' walls are taken to scatter every phonon.", "An element's sites are numbered in the order in which the structure lists them.", "Wavevectors q are in the reciprocal axes of the conventional cell. After ≡ comes the shortest equivalent one."], "caution": "Some of these results are doubtful; see the notes after them.", "structure": {"cell": {"a": 6.582, "b": 7.082, "c": 7.017, "beta": 117.35}, "sites": [["Pd", "4e", 0.25, 0.25, 0], ["Se", "4i", 0.1691, 0, 0.3556], ["O", "4i", 0.1136, 0, 0.8655], ["O", "8j", 0.2244, 0.3083, 0.7096]], "relaxed_in": "r²SCAN+rVV10", "starting_structure": "a calculated one from the Materials Project"}, "values": {"conductivity_W_per_m_K": 2.1, "conductivity_by_axis_W_per_m_K": {"a": null, "b": 3.7, "c": null}, "principal_conductivities_W_per_m_K": [null, null, 3.7], "isotopically_pure_conductivity_W_per_m_K": 2.1, "conductivity_in_100_nm_grains_W_per_m_K": 1.8, "frequency_below_which_heat_is_carried_in_100_nm_grains_cm-1": {"50%": 57, "90%": 249}, "percent_of_heat_by_the_lowest_three_branches_in_100_nm_grains": 69, "lattice_thermal_diffusivity_mm2_per_s": 0.79, "isochoric_heat_capacity_MJ_per_m3_K": 2.62, "heat_carriers": {"median_free_path_nm": 7.8, "median_speed_km_per_s": 2.1, "median_lifetime_ps": 3.1, "percent_of_heat_capacity_that_carries_half_the_heat": 1.9}, "frequency_below_which_heat_is_carried_cm-1": {"50%": 51, "90%": 237}, "percent_of_heat_by_frequency_cm-1": {"0 to 50": 48, "50 to 100": 27, "100 to 150": 7, "150 to 200": 5, "200 to 250": 4, "250 to 300": 3, "300 to 350": 1, "over 350": 4}, "percent_of_heat_by_branch": {"1": 23, "2": 22, "3": 28, "4": 3, "5": 2, "6": 4, "7 to 30": 18}, "modes_that_carry_the_most_heat": [{"branch": 3, "at": "q = (0, 1/7, 0)", "equivalent_wavevectors": 2, "frequency_cm-1": 33, "speed_km_per_s": 4.8, "lifetime_ps": 13, "percent_of_heat": 2.3}, {"branch": 3, "at": "q = (1/9, 1/7, 0)", "equivalent_wavevectors": 4, "frequency_cm-1": 40, "speed_km_per_s": 4.5, "lifetime_ps": 8.6, "percent_of_heat": 2.1}, {"branch": 1, "at": "q = (0, 1/7, 0)", "equivalent_wavevectors": 2, "frequency_cm-1": 15, "speed_km_per_s": 2.2, "lifetime_ps": 41, "percent_of_heat": 1.5}, {"branch": 3, "at": "q = (0, 1/7, 1/7)", "equivalent_wavevectors": 4, "frequency_cm-1": 38, "speed_km_per_s": 4.0, "lifetime_ps": 7.5, "percent_of_heat": 1.5}, {"branch": 3, "at": "q = (1/9, 1/7, −1/7)", "equivalent_wavevectors": 4, "frequency_cm-1": 41, "speed_km_per_s": 4.3, "lifetime_ps": 6.3, "percent_of_heat": 1.4}, {"branch": 1, "at": "q = (1/9, 1/7, −1/7)", "equivalent_wavevectors": 4, "frequency_cm-1": 15, "speed_km_per_s": 2.2, "lifetime_ps": 22, "percent_of_heat": 1.4}, {"branch": 3, "at": "q = (1/9, 0, 0)", "equivalent_wavevectors": 2, "frequency_cm-1": 18, "speed_km_per_s": 2.9, "lifetime_ps": 22, "percent_of_heat": 1.2}, {"branch": 3, "at": "q = (1/9, 0, −1/7)", "equivalent_wavevectors": 2, "frequency_cm-1": 24, "speed_km_per_s": 3.0, "lifetime_ps": 18, "percent_of_heat": 1.2}], "heat_capacity_weighted_anharmonic_linewidth_percent_of_frequency": 5.1, "that_linewidth_without_four_phonon_scattering_percent": 3.0, "cubic_forces_at_classical_thermal_displacements_percent_of_harmonic": 22, "four_phonon_percent_of_heat_carrying_phonons_scattering": 29, "tunnelling_percent_of_conductivity": 16}, "ground_state": {"method": "r²SCAN+rVV10", "program": "dft", "energy_above_hull_meV_per_atom": 7, "magnetic_order": "none"}, "notes_on_the_results": {"notes": ["The direction of the lowest principal value lies 6° from the normal to a and b.", "The lowest value by direction isn't settled, since much of it is tunnelling between modes, which this method overestimates across weakly bound layers or chains. So only the highest counts as a value.", "The conductivity would be 44% higher without four-phonon scattering, and 3% lower in the relaxation-time approximation.", "Our own correction for the longest sound waves, which phono3py's mesh samples poorly, gives 8% of the conductivity.", "Tunnelling isn't calculated again for the mean values without four-phonon scattering, with one isotope of each element and in grains, but is held at 0.33 W/(m K).", "By the fitted force constants, the lowest optical mode at Γ is 92 cm⁻¹, with 78% of its kinetic energy on O (78% on O2) and 22% on Se; and the lowest mode of the waves that double the cell, at the zone-boundary point q = (1, 0, 0) ≡ (0, 1, 0), is 25 cm⁻¹, with 56% of its kinetic energy on Pd, 33% on O (30% on O2) and 11% on Se. Under 40 cm⁻¹ the fit can be off by tens of cm⁻¹, and can hide a weak instability.", "At 600 K its phonons are strongly damped. Heat then also shifts their frequencies, which is left out, and can change the value by a third or more.", "A separate calculation of its harmonic spectrum, by frozen waves, found no imaginary mode at its own wavevectors.", "The remaining notes are on the crystal's structure and ground state.", "In our tests on compounds of Rh, Ir, Pd, Pt or Au with oxygen or a halogen, so narrow a gap in r²SCAN+rVV10 was typically 45 to 65% narrower than HSE06's, which may itself be too wide."]}, "run_times": {"this_property": ["Drawing of randomly displaced supercells: 2 s on 4 vCPUs (AMD EPYC).", "r²SCAN+rVV10 single point, 146 runs: from 7 s (30 atoms, 16 k-points) to 40 s (50 atoms, 36 k-points) on 16 vCPUs, summing to 34 min.", "r²SCAN DFPT permittivity and Born charges with their ground state (10 atoms, 288 k-points, further k-points of its own for the field's response): 62 s on 16 vCPUs (AMD EPYC).", "phono3py and FourPhonon, phonon Boltzmann transport with three-phonon scattering and randomly sampled four-phonon processes, after a fit of force constants to given forces (10 atoms, 882 three-phonon q-points): 5.1 min on 16 vCPUs (Intel Xeon).", "Together these used 11 vCPU-hours."]}}